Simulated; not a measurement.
{"series": "Silicides of one structure (C40) with 67% Si", "what_changes": "the metal", "about": "These values are gathered from the members' own records, and the series may have further members that aren't given here. A pair of members is compared in the methods that have both. The methods disagree on it if two put it in opposite orders, each by more than any stated margin, and it's otherwise too close to tell if one is within that margin. Signs are counted likewise. A percentage is null where the mean size is within the margin. Agreement between methods doesn't show that they're right.", "quantities": [{"quantity": "the mean ρλ at 295 K, in 1e-16 Ω m²", "methods_and_checks": ["Plane-wave PAW DFT in our DFT code, on perfect crystals, each at its functional's own 0 K lattice."], "members": [{"member": "Cu (fcc), as the reference", "r²SCAN": 6.57, "PBEsol": 6.52, "RPBE": 6.92, "r²SCAN with spin–orbit coupling": 6.58, "LAK": 6.59, "TASK": 6.57, "HSE06": 6.58, "r²SCAN in VASP": 6.57}, {"member": "MoSi2 (C40)", "note": "In r²SCAN it has a gap, of 0.16 eV on its k-mesh, so no Fermi surface or metallic resistivity was calculated."}, {"member": "NbSi2 (C40)", "r²SCAN": 20.2, "PBEsol": 19.5, "RPBE": 20.2, "r²SCAN with spin–orbit coupling": 20.2, "LAK": 20.2, "TASK": 20.2, "HSE06": 20.4}, {"member": "TaSi2 (C40)", "r²SCAN": 19.7, "PBEsol": 19.3, "RPBE": 19.8, "r²SCAN with spin–orbit coupling": 20.0, "LAK": 19.6, "TASK": 19.7, "HSE06": 19.7}, {"member": "VSi2 (C40)", "r²SCAN": 17.5, "PBEsol": 16.2, "RPBE": 17.3, "r²SCAN with spin–orbit coupling": 17.5, "LAK": 18.0, "TASK": 18.4, "HSE06": 20.5}, {"member": "WSi2 (C40)", "note": "In r²SCAN it has a gap, of 0.13 eV on its k-mesh, so no Fermi surface or metallic resistivity was calculated."}], "agreement": {"margin": 0.05, "PBEsol against r²SCAN": {"on_each_member's_sign": {"agree": 4, "disagree": 0}, "on_each_pair's_order": {"agree": 6, "disagree": 0}, "mean_difference": -0.612, "mean_absolute_difference_as_percent_of_the_mean_size": 3.8, "mean_absolute_difference_in_changes_between_members_as_percent_of_their_mean_size": 9.4}, "RPBE against r²SCAN": {"on_each_member's_sign": {"agree": 4, "disagree": 0}, "on_each_pair's_order": {"agree": 6, "disagree": 0}, "mean_difference": 0.0625, "mean_absolute_difference_as_percent_of_the_mean_size": 1.0, "mean_absolute_difference_in_changes_between_members_as_percent_of_their_mean_size": 4.1}, "r²SCAN with spin–orbit coupling against r²SCAN": {"on_each_member's_sign": {"agree": 4, "disagree": 0}, "on_each_pair's_order": {"agree": 6, "disagree": 0}, "mean_difference": 0.0775, "mean_absolute_difference_as_percent_of_the_mean_size": 0.5, "mean_absolute_difference_in_changes_between_members_as_percent_of_their_mean_size": 2.1}, "LAK against r²SCAN": {"on_each_member's_sign": {"agree": 4, "disagree": 0}, "on_each_pair's_order": {"agree": 6, "disagree": 0}, "mean_difference": 0.105, "mean_absolute_difference_as_percent_of_the_mean_size": 1.0, "mean_absolute_difference_in_changes_between_members_as_percent_of_their_mean_size": 4.2}, "TASK against r²SCAN": {"on_each_member's_sign": {"agree": 4, "disagree": 0}, "on_each_pair's_order": {"agree": 6, "disagree": 0}, "mean_difference": 0.225, "mean_absolute_difference_as_percent_of_the_mean_size": 1.4, "mean_absolute_difference_in_changes_between_members_as_percent_of_their_mean_size": 6.3}, "HSE06 against r²SCAN": {"on_each_member's_sign": {"agree": 4, "disagree": 0}, "on_each_pair's_order": {"agree": 4, "disagree": 2}, "mean_difference": 0.802, "mean_absolute_difference_as_percent_of_the_mean_size": 5.0, "mean_absolute_difference_in_changes_between_members_as_percent_of_their_mean_size": 21.3}}}, {"quantity": "the bulk's mean phonon-limited resistivity at 295 K, in µΩ cm", "methods_and_checks": [{"for": ["Cu (fcc), as the reference"], "about": "Plane-wave PAW DFT in our DFT code, on perfect crystals, each at its functional's own 0 K lattice. The linearised Boltzmann equation was solved with harmonic phonons and their couplings from density-functional perturbation theory. It leaves out thermal expansion, anharmonicity, defects, and scattering by other electrons or by spins. A mean resistivity is that of the mean conductivity. A mean free path is the Fermi surface's ρλ over the resistivity, unless it's weighted by the current. This method passed its lab check on elemental metals. At room temperature the main method differed from the measured phonon-limited resistivities of 7 nonmagnetic cubic metals by 8% on average (6 too low), and gave no value for one hexagonal one. In the one magnet, whose scattering by spins it leaves out, it was 55% too low. It differed from less certain values for Ru by 13% on average (all too low)."}, {"for": ["NbSi2 (C40)", "TaSi2 (C40)", "VSi2 (C40)"], "about": "Plane-wave PAW DFT in our DFT code, on perfect crystals, each at its functional's own 0 K lattice. The linearised Boltzmann equation was solved with harmonic phonons and their couplings from density-functional perturbation theory. It leaves out thermal expansion, anharmonicity, defects, and scattering by other electrons or by spins. A mean resistivity is that of the mean conductivity. A mean free path is the Fermi surface's ρλ over the resistivity, unless it's weighted by the current. This method missed its lab check. At room temperature the main method differed from the measured phonon-limited resistivities of 10 compounds by a factor of 1.6 on average (7 too low). Studies of one compound can differ by 70%. It differed from 16 less certain values, most of which include defects' resistance, by a factor of 1.9 on average (15 too low)."}], "members": [{"member": "Cu (fcc), as the reference", "r²SCAN": 1.66, "PBEsol": 1.62, "RPBE": 1.87}, {"member": "NbSi2 (C40)", "r²SCAN": 30.8, "PBEsol": 31.8, "RPBE": 34.5, "r²SCAN with spin–orbit coupling": 31.0}, {"member": "TaSi2 (C40)", "r²SCAN": 29.4, "PBEsol": 31.6, "RPBE": 33.8, "r²SCAN with spin–orbit coupling": 31.0}, {"member": "VSi2 (C40)", "r²SCAN": 51.1, "PBEsol": 47.1, "RPBE": 52.3}], "agreement": {"margin": 0.05, "PBEsol against r²SCAN": {"on_each_member's_sign": {"agree": 4, "disagree": 0}, "on_each_pair's_order": {"agree": 6, "disagree": 0}, "mean_difference": -0.21, "mean_absolute_difference_as_percent_of_the_mean_size": 6.4, "mean_absolute_difference_in_changes_between_members_as_percent_of_their_mean_size": 13.1}, "RPBE against r²SCAN": {"on_each_member's_sign": {"agree": 4, "disagree": 0}, "on_each_pair's_order": {"agree": 6, "disagree": 0}, "mean_difference": 2.38, "mean_absolute_difference_as_percent_of_the_mean_size": 8.4, "mean_absolute_difference_in_changes_between_members_as_percent_of_their_mean_size": 10.1}, "r²SCAN with spin–orbit coupling against r²SCAN": {"on_each_member's_sign": {"agree": 2, "disagree": 0}, "on_each_pair's_order": {"agree": 0, "disagree": 0, "too_close_to_tell": 1}, "mean_difference": 0.9, "mean_absolute_difference_as_percent_of_the_mean_size": 3.0, "mean_absolute_difference_in_changes_between_members_as_percent_of_their_mean_size": 100.0}}}, {"quantity": "the mean resistivity of a 10 nm square line with diffuse walls at 295 K, in µΩ cm", "methods_and_checks": ["Plane-wave PAW DFT in our DFT code, on perfect crystals, each at its functional's own 0 K lattice. Each film or square line is a flawless single crystal at 295 K, with the bulk's bands, and with walls that are assumed to scatter every electron diffusely. Grain boundaries, liners, surface states and confinement are left out, so the narrowest widths only show that model's limit. It's solved in the relaxation-time approximation, in which each state takes the transport time of the nearest patch of the Fermi surface in the bulk's full Boltzmann solution for scattering by phonons. A mean is over 192 evenly spread orientations, as for long grains in series. This model passed its lab check on elemental metals' films. With diffuse faces the main method differed from 16 measured rises in resistivity of thin single-crystal films, of 6 elemental metals and nearly all from one laboratory, by 39% on average (12 too low), where our limit for passing is 50%, and gave about half of the one magnet's. It differed from 12 less certain values by a factor of 1.5 on average. An earlier study of this model missed a stricter limit on more films. Lines are unchecked. No compound has a firm check."], "members": [{"member": "Cu (fcc), as the reference", "r²SCAN": 8.12, "PBEsol": 8.03, "RPBE": 8.68}, {"member": "NbSi2 (C40)", "r²SCAN": 54.6, "PBEsol": 54.6, "RPBE": 58.1, "r²SCAN with spin–orbit coupling": 54.7}, {"member": "TaSi2 (C40)", "r²SCAN": 52.6, "PBEsol": 54.4, "RPBE": 57.2, "r²SCAN with spin–orbit coupling": 54.8}, {"member": "VSi2 (C40)", "r²SCAN": 75.8, "PBEsol": 68.0, "RPBE": 74.9}], "agreement": {"margin": 0.2, "PBEsol against r²SCAN": {"on_each_member's_sign": {"agree": 4, "disagree": 0}, "on_each_pair's_order": {"agree": 5, "disagree": 0, "too_close_to_tell": 1}, "mean_difference": -1.52, "mean_absolute_difference_as_percent_of_the_mean_size": 5.1, "mean_absolute_difference_in_changes_between_members_as_percent_of_their_mean_size": 14.1}, "RPBE against r²SCAN": {"on_each_member's_sign": {"agree": 4, "disagree": 0}, "on_each_pair's_order": {"agree": 6, "disagree": 0}, "mean_difference": 1.94, "mean_absolute_difference_as_percent_of_the_mean_size": 5.0, "mean_absolute_difference_in_changes_between_members_as_percent_of_their_mean_size": 9.5}, "r²SCAN with spin–orbit coupling against r²SCAN": {"on_each_member's_sign": {"agree": 2, "disagree": 0}, "on_each_pair's_order": {"agree": 0, "disagree": 0, "too_close_to_tell": 1}, "mean_difference": 1.15, "mean_absolute_difference_as_percent_of_the_mean_size": 2.1, "mean_absolute_difference_in_changes_between_members_as_percent_of_their_mean_size": 105.0}}}]}